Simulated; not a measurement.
{"material": "amorphous Si₀.₉Mg₀.₁O₁.₁₆N₀.₅ on GaN", "family": "amorphous insulators on GaN and silicon carbide", "design": {"channel": "GaN", "host": "Si", "guest": "Mg", "share": 0.1, "nitrogen": 0.3}, "what": "one periodic stack of amorphous Si₀.₉Mg₀.₁O₁.₁₆N₀.₅ and GaN(0001), with two interfaces", "formula": "Ga120Mg5H18N146O63Si44", "method": "Quenched from the melt with the learned potential PET-MAD, and partly relaxed in r²SCAN with the channel's inner planes held. The barriers use this stack's line-up, HSE06 edges for the channel, and dielectric-dependent PBE0 edges for the vibrating glass. The channel is two mirrored halves, whose backs are capped with hydrogen and face each other across a gap.", "check_against_measurements": {"summary": "Barriers for holes were compared with 18 photoemission values from three groups, mostly of simple oxides on GaN. A change of insulator within one group's values was 0.63 eV off, against 1.03 eV for predicting no change, but among the metal oxides alone it was hardly better than predicting no change. Barriers for electrons failed the same check (1.6 eV off, no better than no change), and oxynitrides, the interface's own dipole and the other properties are unchecked.", "properties": {"barrier for holes": {"bar": "missed, with an error in a change of 0.63 eV, where 0.5 was allowed and predicting no change gives 1.03", "least_change_taken_as_resolved": "0.65 eV"}}, "failed": {"barrier for electrons": "an error in a change of 1.63 eV, against a bar of 0.50 and 1.60 for predicting no change"}}, "known_limit": "Against 12 measured cases on GaN and SiC, ten of this method's conduction edges were within about 0.8 eV, as often high as low. MgO's was about 3 eV too low, and that of an oxide of Al and Ti 1.5 eV too high. So a change in the barrier for electrons between insulators was no better than predicting none.", "caveats": ["By our own rule, a cell is partly crystallised if its cations' strongest Bragg peak is over half a perfect crystal's. Glassy ones have 0.15 to 0.4 of it, and some lie between.", "The hybrid's gaps of these glasses can miss those of real films by about 2 eV either way. Silica's is 9.9 eV against a measured 8.9 (Afanas'ev and Stesmans, 2000), and MgO's barriers on GaN are 2.3 eV for holes and 0.1 for electrons, against a measured 1.2 and 2.8 (Supardan and colleagues, 2019)."], "against_photoemission": "This very pair wasn't compared. In the check's SiO₂ on GaN, the barrier for holes is within 0.1 eV of the median of 2 series of measurements (whose values span 1.2 eV). Nitrogen moves the valence edge, and this design may miss by another amount.", "quench_ps": 13.8, "partly_crystallised": false, "strongest_bragg_peak_of_the_cations": 0.227, "barriers_ev": {"electrons": 2.282, "holes": 1.211}, "r2scan_gap_at_one_k_point_ev": 1.367, "largest_force_left_ev_angstrom": 0.061, "structure_from_learned_potential": {"lattice_angstrom": [[9.567, 5.524, 0.0], [-9.567, 5.524, 0.0], [0.0, 0.0, 46.614]], "sites_fractional": [["Ga", 0.998, 0.5047, 0.6011], ["Ga", 0.1782, 0.839, 0.6045], ["Ga", 0.9981, 0.0056, 0.6026], ["Ga", 0.1587, 0.3443, 0.598], ["Ga", 0.331, 0.6566, 0.6025], ["Ga", 0.3235, 0.1631, 0.6025], ["Ga", 0.4963, 0.5149, 0.604], ["Ga", 0.6676, 0.8407, 0.6024], ["Ga", 0.4988, 0.0045, 0.6026], ["Ga", 0.665, 0.335, 0.6015], ["Ga", 0.8265, 0.6687, 0.602], ["Ga", 0.8274, 0.169, 0.6025], ["N", 0.1668, 0.6656, 0.5885], ["N", 0.3333, 0.0037, 0.5875], ["N", 0.1607, 0.1738, 0.5885], ["N", 0.3322, 0.4993, 0.5849], ["N", 0.4942, 0.8329, 0.5896], ["N", 0.4941, 0.3383, 0.5919], ["N", 0.6637, 0.6724, 0.5878], ["N", 0.834, 0.0047, 0.5878], ["N", 0.6626, 0.1676, 0.5879], ["N", 0.833, 0.5051, 0.5875], ["N", 0.0031, 0.8373, 0.5916], ["N", 0.9868, 0.3348, 0.5871], ["Ga", 0.167, 0.6664, 0.5466], ["Ga", 0.3335, 1.0, 0.5463], ["Ga", 0.1659, 0.1673, 0.5463], ["Ga", 0.3343, 0.5007, 0.5447], ["Ga", 0.499, 0.833, 0.5471], ["Ga", 0.4987, 0.3345, 0.5476], ["Ga", 0.6657, 0.6671, 0.5464], ["Ga", 0.8334, 0.0004, 0.5463], ["Ga", 0.6661, 0.1663, 0.5463], ["Ga", 0.8337, 0.5007, 0.546], ["Ga", 0.001, 0.8337, 0.5475], ["Ga", 0.9972, 0.3332, 0.5456], ["N", 0.0, 0.5, 0.5325], ["N", 0.1667, 0.8333, 0.5325], ["N", 0.0, 0.0, 0.5325], ["N", 0.1667, 0.3333, 0.5325], ["N", 0.3333, 0.6667, 0.5325], ["N", 0.3333, 0.1667, 0.5325], ["N", 0.5, 0.5, 0.5325], ["N", 0.6667, 0.8333, 0.5325], ["N", 0.5, 0.0, 0.5325], ["N", 0.6667, 0.3333, 0.5325], ["N", 0.8333, 0.6667, 0.5325], ["N", 0.8333, 0.1667, 0.5325], ["Ga", 0.0, 0.5, 0.4905], ["Ga", 0.1667, 0.8333, 0.4905], ["Ga", 0.0, 0.0, 0.4905], ["Ga", 0.1667, 0.3333, 0.4905], ["Ga", 0.3333, 0.6667, 0.4905], ["Ga", 0.3333, 0.1667, 0.4905], ["Ga", 0.5, 0.5, 0.4905], ["Ga", 0.6667, 0.8333, 0.4905], ["Ga", 0.5, 0.0, 0.4905], ["Ga", 0.6667, 0.3333, 0.4905], ["Ga", 0.8333, 0.6667, 0.4905], ["Ga", 0.8333, 0.1667, 0.4905], ["N", 0.1667, 0.6667, 0.4767], ["N", 0.3333, 1.0, 0.4767], ["N", 0.1667, 0.1667, 0.4767], ["N", 0.3333, 0.5, 0.4767], ["N", 0.5, 0.8333, 0.4767], ["N", 0.5, 0.3333, 0.4767], ["N", 0.6667, 0.6667, 0.4767], ["N", 0.8333, 1.0, 0.4767], ["N", 0.6667, 0.1667, 0.4767], ["N", 0.8333, 0.5, 0.4767], ["N", 0.0, 0.8333, 0.4767], ["N", 1.0, 0.3333, 0.4767], ["Ga", 0.1667, 0.6667, 0.4348], ["Ga", 0.3333, 1.0, 0.4348], ["Ga", 0.1667, 0.1667, 0.4348], ["Ga", 0.3333, 0.5, 0.4348], ["Ga", 0.5, 0.8333, 0.4348], ["Ga", 0.5, 0.3333, 0.4348], ["Ga", 0.6667, 0.6667, 0.4348], ["Ga", 0.8333, 1.0, 0.4348], ["Ga", 0.6667, 0.1667, 0.4348], ["Ga", 0.8333, 0.5, 0.4348], ["Ga", 0.0, 0.8333, 0.4348], ["Ga", 1.0, 0.3333, 0.4348], ["N", 0.0, 0.5, 0.421], ["N", 0.1667, 0.8333, 0.421], ["N", 0.0, 0.0, 0.421], ["N", 0.1667, 0.3333, 0.421], ["N", 0.3333, 0.6667, 0.421], ["N", 0.3333, 0.1667, 0.421], ["N", 0.5, 0.5, 0.421], ["N", 0.6667, 0.8333, 0.421], ["N", 0.5, 0.0, 0.421], ["N", 0.6667, 0.3333, 0.421], ["N", 0.8333, 0.6667, 0.421], ["N", 0.8333, 0.1667, 0.421], ["Ga", 0.0, 0.5, 0.379], ["Ga", 0.1667, 0.8333, 0.379], ["Ga", 0.0, 0.0, 0.379], ["Ga", 0.1667, 0.3333, 0.379], ["Ga", 0.3333, 0.6667, 0.379], ["Ga", 0.3333, 0.1667, 0.379], ["Ga", 0.5, 0.5, 0.379], ["Ga", 0.6667, 0.8333, 0.379], ["Ga", 0.5, 0.0, 0.379], ["Ga", 0.6667, 0.3333, 0.379], ["Ga", 0.8333, 0.6667, 0.379], ["Ga", 0.8333, 0.1667, 0.379], ["N", 0.1667, 0.6667, 0.3653], ["N", 0.3333, 1.0, 0.3653], ["N", 0.1667, 0.1667, 0.3653], ["N", 0.3333, 0.5, 0.3653], ["N", 0.5, 0.8333, 0.3653], ["N", 0.5, 0.3333, 0.3653], ["N", 0.6667, 0.6667, 0.3653], ["N", 0.8333, 1.0, 0.3653], ["N", 0.6667, 0.1667, 0.3653], ["N", 0.8333, 0.5, 0.3653], ["N", 0.0, 0.8333, 0.3653], ["N", 1.0, 0.3333, 0.3653], ["H", 0.3333, 1.0, 0.3434], ["H", 0.1667, 0.1667, 0.3434], ["H", 0.3333, 0.5, 0.3434], ["H", 0.5, 0.8333, 0.3434], ["H", 0.6667, 0.6667, 0.3434], ["H", 0.6667, 0.1667, 0.3434], ["H", 0.8333, 0.5, 0.3434], ["H", 0.0, 0.8333, 0.3434], ["H", 1.0, 0.3333, 0.3434], ["Ga", 0.0101, 0.4999, 0.9994], ["Ga", 0.1725, 0.8303, 0.0019], ["Ga", 0.0094, 0.0016, 0.0024], ["Ga", 0.1763, 0.3367, 0.0029], ["Ga", 0.3447, 0.6698, 0.9969], ["Ga", 0.3465, 0.1643, 0.998], ["Ga", 0.5099, 0.5032, 0.998], ["Ga", 0.6721, 0.8306, 0.0007], ["Ga", 0.5094, 0.0009, 0.0005], ["Ga", 0.6717, 0.3356, 0.9983], ["Ga", 0.8422, 0.6642, 0.0017], ["Ga", 0.8382, 0.1657, 0.004], ["N", 0.1773, 0.6664, 0.0141], ["N", 0.34, 0.9985, 0.0136], ["N", 0.1806, 0.1698, 0.0135], ["N", 0.3428, 0.5031, 0.0132], ["N", 0.5047, 0.8327, 0.0142], ["N", 0.503, 0.3341, 0.0132], ["N", 0.6755, 0.6667, 0.0141], ["N", 0.8395, 0.998, 0.0148], ["N", 0.6743, 0.1713, 0.0146], ["N", 0.8398, 0.4943, 0.0142], ["N", 0.0074, 0.8355, 0.0147], ["N", 0.0061, 0.3328, 0.0145], ["Ga", 0.1687, 0.6663, 0.0556], ["Ga", 0.3344, 0.0003, 0.0556], ["Ga", 0.1697, 0.1674, 0.0558], ["Ga", 0.3359, 0.502, 0.0553], ["Ga", 0.4995, 0.8327, 0.0556], ["Ga", 0.5001, 0.3337, 0.055], ["Ga", 0.6674, 0.6663, 0.0557], ["Ga", 0.8333, 0.9987, 0.0565], ["Ga", 0.667, 0.168, 0.0561], ["Ga", 0.8336, 0.498, 0.0556], ["Ga", 0.0006, 0.8332, 0.0563], ["Ga", 0.0006, 0.3343, 0.0564], ["N", 0.0, 0.5, 0.0694], ["N", 0.1667, 0.8333, 0.0694], ["N", 0.0, 0.0, 0.0694], ["N", 0.1667, 0.3333, 0.0694], ["N", 0.3333, 0.6667, 0.0694], ["N", 0.3333, 0.1667, 0.0694], ["N", 0.5, 0.5, 0.0694], ["N", 0.6667, 0.8333, 0.0694], ["N", 0.5, 0.0, 0.0694], ["N", 0.6667, 0.3333, 0.0694], ["N", 0.8333, 0.6667, 0.0694], ["N", 0.8333, 0.1667, 0.0694], ["Ga", 0.0, 0.5, 0.1114], ["Ga", 0.1667, 0.8333, 0.1114], ["Ga", 0.0, 0.0, 0.1114], ["Ga", 0.1667, 0.3333, 0.1114], ["Ga", 0.3333, 0.6667, 0.1114], ["Ga", 0.3333, 0.1667, 0.1114], ["Ga", 0.5, 0.5, 0.1114], ["Ga", 0.6667, 0.8333, 0.1114], ["Ga", 0.5, 0.0, 0.1114], ["Ga", 0.6667, 0.3333, 0.1114], ["Ga", 0.8333, 0.6667, 0.1114], ["Ga", 0.8333, 0.1667, 0.1114], ["N", 0.1667, 0.6667, 0.1252], ["N", 0.3333, 1.0, 0.1252], ["N", 0.1667, 0.1667, 0.1252], ["N", 0.3333, 0.5, 0.1252], ["N", 0.5, 0.8333, 0.1252], ["N", 0.5, 0.3333, 0.1252], ["N", 0.6667, 0.6667, 0.1252], ["N", 0.8333, 1.0, 0.1252], ["N", 0.6667, 0.1667, 0.1252], ["N", 0.8333, 0.5, 0.1252], ["N", 0.0, 0.8333, 0.1252], ["N", 1.0, 0.3333, 0.1252], ["Ga", 0.1667, 0.6667, 0.1671], ["Ga", 0.3333, 1.0, 0.1671], ["Ga", 0.1667, 0.1667, 0.1671], ["Ga", 0.3333, 0.5, 0.1671], ["Ga", 0.5, 0.8333, 0.1671], ["Ga", 0.5, 0.3333, 0.1671], ["Ga", 0.6667, 0.6667, 0.1671], ["Ga", 0.8333, 1.0, 0.1671], ["Ga", 0.6667, 0.1667, 0.1671], ["Ga", 0.8333, 0.5, 0.1671], ["Ga", 0.0, 0.8333, 0.1671], ["Ga", 1.0, 0.3333, 0.1671], ["N", 0.0, 0.5, 0.1809], ["N", 0.1667, 0.8333, 0.1809], ["N", 0.0, 0.0, 0.1809], ["N", 0.1667, 0.3333, 0.1809], ["N", 0.3333, 0.6667, 0.1809], ["N", 0.3333, 0.1667, 0.1809], ["N", 0.5, 0.5, 0.1809], ["N", 0.6667, 0.8333, 0.1809], ["N", 0.5, 0.0, 0.1809], ["N", 0.6667, 0.3333, 0.1809], ["N", 0.8333, 0.6667, 0.1809], ["N", 0.8333, 0.1667, 0.1809], ["Ga", 0.0, 0.5, 0.2229], ["Ga", 0.1667, 0.8333, 0.2229], ["Ga", 0.0, 0.0, 0.2229], ["Ga", 0.1667, 0.3333, 0.2229], ["Ga", 0.3333, 0.6667, 0.2229], ["Ga", 0.3333, 0.1667, 0.2229], ["Ga", 0.5, 0.5, 0.2229], ["Ga", 0.6667, 0.8333, 0.2229], ["Ga", 0.5, 0.0, 0.2229], ["Ga", 0.6667, 0.3333, 0.2229], ["Ga", 0.8333, 0.6667, 0.2229], ["Ga", 0.8333, 0.1667, 0.2229], ["N", 0.1667, 0.6667, 0.2366], ["N", 0.3333, 1.0, 0.2366], ["N", 0.1667, 0.1667, 0.2366], ["N", 0.3333, 0.5, 0.2366], ["N", 0.5, 0.8333, 0.2366], ["N", 0.5, 0.3333, 0.2366], ["N", 0.6667, 0.6667, 0.2366], ["N", 0.8333, 1.0, 0.2366], ["N", 0.6667, 0.1667, 0.2366], ["N", 0.8333, 0.5, 0.2366], ["N", 0.0, 0.8333, 0.2366], ["N", 1.0, 0.3333, 0.2366], ["H", 0.3333, 1.0, 0.2585], ["H", 0.1667, 0.1667, 0.2585], ["H", 0.3333, 0.5, 0.2585], ["H", 0.5, 0.8333, 0.2585], ["H", 0.6667, 0.6667, 0.2585], ["H", 0.6667, 0.1667, 0.2585], ["H", 0.8333, 0.5, 0.2585], ["H", 0.0, 0.8333, 0.2585], ["H", 1.0, 0.3333, 0.2585], ["O", 0.1111, 0.4018, 0.7388], ["O", 0.7328, 0.4272, 0.7822], ["O", 0.4956, 0.6963, 0.826], ["N", 0.44, 0.5825, 0.6393], ["N", 0.8685, 0.1607, 0.7504], ["O", 0.2632, 0.7238, 0.8167], ["Si", 0.9276, 0.1882, 0.7863], ["Si", 0.7316, 0.5618, 0.7964], ["O", 0.277, 0.9006, 0.9065], ["Si", 0.6034, 0.8288, 0.7699], ["O", 0.7226, 0.8689, 0.795], ["N", 0.3146, 0.1458, 0.8743], ["N", 0.6699, 0.8948, 0.7383], ["N", 0.6192, 0.1209, 0.7204], ["O", 0.1338, 0.3327, 0.9614], ["Si", 0.726, 0.7891, 0.8873], ["O", 0.119, 0.8771, 0.7331], ["O", 0.097, 0.2612, 0.7852], ["O", 0.7301, 0.8603, 0.8555], ["O", 0.7697, 0.1407, 0.8703], ["Si", 0.8515, 0.6022, 0.8983], ["N", 0.0251, 0.1125, 0.8647], ["Si", 0.9175, 0.1857, 0.8542], ["Mg", 0.6912, 0.3398, 0.7168], ["O", 0.8322, 0.1578, 0.6417], ["O", 0.2407, 0.29, 0.6567], ["Si", 0.6797, 0.9953, 0.9496], ["O", 0.5998, 0.4499, 0.7365], ["N", 0.0572, 0.5317, 0.9592], ["O", 0.5125, 0.6597, 0.7696], ["O", 0.1546, 0.6655, 0.6923], ["N", 0.7939, 0.0102, 0.6937], ["O", 0.0263, 0.3518, 0.8593], ["O", 0.2684, 0.5966, 0.8601], ["O", 0.7587, 0.486, 0.6874], ["O", 0.2632, 0.3592, 0.865], ["Si", 0.9495, 0.3405, 0.7449], ["O", 0.4111, 0.0018, 0.8156], ["N", 0.5509, 0.1575, 0.9061], ["Si", 0.4836, 0.2514, 0.8887], ["Mg", 0.3347, 0.7577, 0.8937], ["N", 0.6845, 0.8652, 0.6424], ["Si", 0.2773, 0.4535, 0.6541], ["N", 0.545, 0.5381, 0.9576], ["O", 0.0346, 0.1704, 0.9175], ["O", 0.5884, 0.3521, 0.8635], ["Si", 0.2589, 0.4756, 0.722], ["O", 0.4694, 0.3415, 0.915], ["Si", 0.995, 0.0364, 0.8969], ["O", 0.4949, 0.0271, 0.6417], ["O", 0.1474, 0.0634, 0.6911], ["Si", 0.7225, 0.8401, 0.7084], ["O", 0.1627, 0.4466, 0.6312], ["Si", 0.2592, 0.8652, 0.8216], ["N", 0.6498, 0.8359, 0.9604], ["Si", 0.2076, 0.1979, 0.8554], ["N", 0.1109, 0.0378, 0.7713], ["Si", 0.8136, 0.0197, 0.6569], ["N", 0.1498, 0.8681, 0.7966], ["Si", 0.7458, 0.4334, 0.8501], ["O", 0.7278, 0.5201, 0.92], ["O", 0.5656, 0.5085, 0.8034], ["O", 0.8595, 0.4955, 0.8757], ["Si", 0.0889, 0.9774, 0.8073], ["O", 0.0425, 0.8018, 0.6784], ["O", 0.9846, 0.0413, 0.6462], ["O", 0.5072, 0.889, 0.7814], ["O", 0.9997, 0.6764, 0.9154], ["O", 0.3629, 0.115, 0.9573], ["Mg", 0.6973, 0.597, 0.7073], ["O", 0.783, 0.5643, 0.8294], ["Si", 0.7327, 0.0603, 0.7246], ["Si", 0.0185, 0.659, 0.9498], ["O", 0.5827, 0.7087, 0.9081], ["O", 0.1485, 0.8105, 0.9619], ["O", 0.8524, 0.1279, 0.962], ["Si", 0.1787, 0.4405, 0.8762], ["Si", 0.016, 0.1699, 0.9513], ["O", 0.8342, 0.7936, 0.7182], ["Si", 0.3043, 0.671, 0.6949], ["N", 0.6218, 0.3203, 0.9591], ["O", 0.3038, 0.4992, 0.8065], ["Si", 0.4382, 0.3379, 0.7393], ["N", 0.3329, 0.9619, 0.6944], ["Si", 0.4756, 0.5826, 0.8002], ["O", 0.2333, 0.0719, 0.6367], ["Si", 0.757, 0.3116, 0.7964], ["Si", 0.4862, 0.0208, 0.7844], ["Si", 0.2055, 0.9499, 0.763], ["O", 0.7082, 0.3499, 0.6393], ["O", 0.7732, 0.6226, 0.6396], ["O", 0.6942, 0.0237, 0.9163], ["Si", 0.448, 0.0675, 0.7212], ["O", 0.8038, 0.6999, 0.8813], ["Si", 0.8059, 0.9271, 0.8246], ["Si", 0.5469, 0.7324, 0.6613], ["N", 0.3773, 0.0117, 0.7569], ["Mg", 0.1941, 0.97, 0.9388], ["O", 0.8741, 0.4115, 0.7317], ["O", 0.6366, 0.161, 0.7861], ["O", 0.0951, 0.9658, 0.901], ["Mg", 0.9271, 0.8411, 0.7528], ["N", 0.1917, 0.5022, 0.9087], ["O", 0.3361, 0.3892, 0.727], ["O", 0.4301, 0.2086, 0.7207], ["Si", 0.1606, 0.9254, 0.6984], ["O", 0.4995, 0.9158, 0.8767], ["N", 0.2284, 0.8023, 0.6417], ["Si", 0.2302, 0.9695, 0.8821], ["O", 0.7644, 0.3208, 0.8309], ["N", 0.5608, 0.0379, 0.9613], ["N", 0.3575, 0.6369, 0.9554], ["Si", 0.5917, 0.4342, 0.9393], ["Si", 0.6212, 0.0574, 0.8897], ["O", 0.8206, 0.6964, 0.7784], ["O", 0.3278, 0.6448, 0.7289], ["O", 0.3626, 0.2873, 0.7717], ["Si", 0.7927, 0.5005, 0.6539], ["Si", 0.0942, 0.7002, 0.6636], ["O", 0.9689, 0.5618, 0.647], ["Si", 0.38, 0.9076, 0.6616], ["O", 0.8821, 0.6468, 0.9648], ["N", 0.6026, 0.6957, 0.6915], ["N", 0.2566, 0.5014, 0.6865], ["Si", 0.1892, 0.5108, 0.9437], ["O", 0.9392, 0.9006, 0.8224], ["O", 0.0472, 0.0495, 0.9631], ["N", 0.8687, 0.1088, 0.8196], ["O", 0.1959, 0.8759, 0.8528], ["Si", 0.3269, 0.6302, 0.8277], ["Si", 0.526, 0.1561, 0.9446], ["O", 0.9153, 0.3375, 0.7863], ["N", 0.4323, 0.7925, 0.674], ["Si", 0.5324, 0.6775, 0.9439], ["Si", 0.1523, 0.12, 0.6584], ["O", 0.8431, 0.9171, 0.9065], ["Si", 0.2077, 0.2064, 0.7855], ["N", 0.2032, 0.1455, 0.8203]]}, "structure_after_r2scan": {"lattice_angstrom": [[9.567, 5.524, 0.0], [-9.567, 5.524, 0.0], [0.0, 0.0, 46.614]], "sites_fractional": [["Ga", 0.9983, 0.5024, 0.6011], ["Ga", 0.1743, 0.8359, 0.6042], ["Ga", 0.9958, 0.0038, 0.6024], ["Ga", 0.156, 0.3422, 0.5979], ["Ga", 0.3317, 0.655, 0.6028], ["Ga", 0.3208, 0.1609, 0.6025], ["Ga", 0.4934, 0.5129, 0.6037], ["Ga", 0.6655, 0.8392, 0.602], ["Ga", 0.4956, 0.0025, 0.6023], ["Ga", 0.6634, 0.333, 0.6017], ["Ga", 0.8229, 0.6652, 0.6017], ["Ga", 0.825, 0.1669, 0.6019], ["N", 0.1666, 0.6643, 0.5886], ["N", 0.3299, 0.0019, 0.5874], ["N", 0.1586, 0.1721, 0.5884], ["N", 0.329, 0.4963, 0.5847], ["N", 0.4928, 0.832, 0.5892], ["N", 0.4922, 0.3364, 0.5919], ["N", 0.6609, 0.6706, 0.5876], ["N", 0.8323, 0.003, 0.5876], ["N", 0.6602, 0.166, 0.5877], ["N", 0.8321, 0.5029, 0.5875], ["N", 0.9996, 0.8349, 0.5915], ["N", 0.9847, 0.3321, 0.5866], ["Ga", 0.1672, 0.6663, 0.5467], ["Ga", 0.3331, 0.9998, 0.5463], ["Ga", 0.1657, 0.1672, 0.5463], ["Ga", 0.3339, 0.5005, 0.5447], ["Ga", 0.4986, 0.8329, 0.547], ["Ga", 0.4984, 0.3343, 0.5477], ["Ga", 0.6654, 0.667, 0.5463], ["Ga", 0.8332, 0.0003, 0.5462], ["Ga", 0.6658, 0.1663, 0.5463], ["Ga", 0.8336, 0.5004, 0.5461], ["Ga", 0.0005, 0.8335, 0.5475], ["Ga", 0.9971, 0.3331, 0.5454], ["N", 0.0, 0.5, 0.5325], ["N", 0.1667, 0.8333, 0.5325], ["N", 0.0, 0.0, 0.5325], ["N", 0.1667, 0.3333, 0.5325], ["N", 0.3333, 0.6667, 0.5325], ["N", 0.3333, 0.1667, 0.5325], ["N", 0.5, 0.5, 0.5325], ["N", 0.6667, 0.8333, 0.5325], ["N", 0.5, 0.0, 0.5325], ["N", 0.6667, 0.3333, 0.5325], ["N", 0.8333, 0.6667, 0.5325], ["N", 0.8333, 0.1667, 0.5325], ["Ga", 0.0, 0.5, 0.4905], ["Ga", 0.1667, 0.8333, 0.4905], ["Ga", 0.0, 0.0, 0.4905], ["Ga", 0.1667, 0.3333, 0.4905], ["Ga", 0.3333, 0.6667, 0.4905], ["Ga", 0.3333, 0.1667, 0.4905], ["Ga", 0.5, 0.5, 0.4905], ["Ga", 0.6667, 0.8333, 0.4905], ["Ga", 0.5, 0.0, 0.4905], ["Ga", 0.6667, 0.3333, 0.4905], ["Ga", 0.8333, 0.6667, 0.4905], ["Ga", 0.8333, 0.1667, 0.4905], ["N", 0.1667, 0.6667, 0.4767], ["N", 0.3333, 1.0, 0.4767], ["N", 0.1667, 0.1667, 0.4767], ["N", 0.3333, 0.5, 0.4767], ["N", 0.5, 0.8333, 0.4767], ["N", 0.5, 0.3333, 0.4767], ["N", 0.6667, 0.6667, 0.4767], ["N", 0.8333, 1.0, 0.4767], ["N", 0.6667, 0.1667, 0.4767], ["N", 0.8333, 0.5, 0.4767], ["N", 0.0, 0.8333, 0.4767], ["N", 1.0, 0.3333, 0.4767], ["Ga", 0.1667, 0.6667, 0.4348], ["Ga", 0.3333, 1.0, 0.4348], ["Ga", 0.1667, 0.1667, 0.4348], ["Ga", 0.3333, 0.5, 0.4348], ["Ga", 0.5, 0.8333, 0.4348], ["Ga", 0.5, 0.3333, 0.4348], ["Ga", 0.6667, 0.6667, 0.4348], ["Ga", 0.8333, 1.0, 0.4348], ["Ga", 0.6667, 0.1667, 0.4348], ["Ga", 0.8333, 0.5, 0.4348], ["Ga", 0.0, 0.8333, 0.4348], ["Ga", 1.0, 0.3333, 0.4348], ["N", 0.0, 0.5, 0.421], ["N", 0.1667, 0.8333, 0.421], ["N", 0.0, 0.0, 0.421], ["N", 0.1667, 0.3333, 0.421], ["N", 0.3333, 0.6667, 0.421], ["N", 0.3333, 0.1667, 0.421], ["N", 0.5, 0.5, 0.421], ["N", 0.6667, 0.8333, 0.421], ["N", 0.5, 0.0, 0.421], ["N", 0.6667, 0.3333, 0.421], ["N", 0.8333, 0.6667, 0.421], ["N", 0.8333, 0.1667, 0.421], ["Ga", 0.0, 0.5, 0.379], ["Ga", 0.1667, 0.8333, 0.379], ["Ga", 0.0, 0.0, 0.379], ["Ga", 0.1667, 0.3333, 0.379], ["Ga", 0.3333, 0.6667, 0.379], ["Ga", 0.3333, 0.1667, 0.379], ["Ga", 0.5, 0.5, 0.379], ["Ga", 0.6667, 0.8333, 0.379], ["Ga", 0.5, 0.0, 0.379], ["Ga", 0.6667, 0.3333, 0.379], ["Ga", 0.8333, 0.6667, 0.379], ["Ga", 0.8333, 0.1667, 0.379], ["N", 0.1667, 0.6667, 0.3653], ["N", 0.3333, 1.0, 0.3653], ["N", 0.1667, 0.1667, 0.3653], ["N", 0.3333, 0.5, 0.3653], ["N", 0.5, 0.8333, 0.3653], ["N", 0.5, 0.3333, 0.3653], ["N", 0.6667, 0.6667, 0.3653], ["N", 0.8333, 1.0, 0.3653], ["N", 0.6667, 0.1667, 0.3653], ["N", 0.8333, 0.5, 0.3653], ["N", 0.0, 0.8333, 0.3653], ["N", 1.0, 0.3333, 0.3653], ["H", 0.3333, 1.0, 0.3434], ["H", 0.1667, 0.1667, 0.3434], ["H", 0.3333, 0.5, 0.3434], ["H", 0.5, 0.8333, 0.3434], ["H", 0.6667, 0.6667, 0.3434], ["H", 0.6667, 0.1667, 0.3434], ["H", 0.8333, 0.5, 0.3434], ["H", 0.0, 0.8333, 0.3434], ["H", 1.0, 0.3333, 0.3434], ["Ga", 0.0079, 0.4988, 0.9989], ["Ga", 0.1704, 0.8287, 0.0015], ["Ga", 0.0074, 0.0004, 0.0021], ["Ga", 0.1745, 0.3355, 0.0024], ["Ga", 0.3427, 0.668, 0.9966], ["Ga", 0.3442, 0.1628, 0.9976], ["Ga", 0.5076, 0.5013, 0.9977], ["Ga", 0.67, 0.8289, 0.0003], ["Ga", 0.5069, 0.9991, 0.0002], ["Ga", 0.6693, 0.3339, 0.9978], ["Ga", 0.8402, 0.6628, 0.0014], ["Ga", 0.836, 0.1644, 0.0036], ["N", 0.1756, 0.665, 0.0138], ["N", 0.338, 0.9972, 0.0134], ["N", 0.1788, 0.1691, 0.0132], ["N", 0.3408, 0.5016, 0.013], ["N", 0.503, 0.8314, 0.014], ["N", 0.5014, 0.3328, 0.013], ["N", 0.6737, 0.6653, 0.0139], ["N", 0.8377, 0.9971, 0.0146], ["N", 0.6724, 0.17, 0.0143], ["N", 0.8382, 0.4931, 0.0139], ["N", 0.0059, 0.8345, 0.0145], ["N", 0.0045, 0.3315, 0.0141], ["Ga", 0.1686, 0.6663, 0.0554], ["Ga", 0.3341, 0.0, 0.0555], ["Ga", 0.1696, 0.1675, 0.0557], ["Ga", 0.3356, 0.5017, 0.0552], ["Ga", 0.4992, 0.8325, 0.0554], ["Ga", 0.4998, 0.3336, 0.0549], ["Ga", 0.6673, 0.6662, 0.0556], ["Ga", 0.833, 0.9985, 0.0563], ["Ga", 0.6668, 0.168, 0.0559], ["Ga", 0.8334, 0.4978, 0.0554], ["Ga", 0.0004, 0.8331, 0.0562], ["Ga", 0.0004, 0.3342, 0.0562], ["N", 0.0, 0.5, 0.0694], ["N", 0.1667, 0.8333, 0.0694], ["N", 0.0, 0.0, 0.0694], ["N", 0.1667, 0.3333, 0.0694], ["N", 0.3333, 0.6667, 0.0694], ["N", 0.3333, 0.1667, 0.0694], ["N", 0.5, 0.5, 0.0694], ["N", 0.6667, 0.8333, 0.0694], ["N", 0.5, 0.0, 0.0694], ["N", 0.6667, 0.3333, 0.0694], ["N", 0.8333, 0.6667, 0.0694], ["N", 0.8333, 0.1667, 0.0694], ["Ga", 0.0, 0.5, 0.1114], ["Ga", 0.1667, 0.8333, 0.1114], ["Ga", 0.0, 0.0, 0.1114], ["Ga", 0.1667, 0.3333, 0.1114], ["Ga", 0.3333, 0.6667, 0.1114], ["Ga", 0.3333, 0.1667, 0.1114], ["Ga", 0.5, 0.5, 0.1114], ["Ga", 0.6667, 0.8333, 0.1114], ["Ga", 0.5, 0.0, 0.1114], ["Ga", 0.6667, 0.3333, 0.1114], ["Ga", 0.8333, 0.6667, 0.1114], ["Ga", 0.8333, 0.1667, 0.1114], ["N", 0.1667, 0.6667, 0.1252], ["N", 0.3333, 1.0, 0.1252], ["N", 0.1667, 0.1667, 0.1252], ["N", 0.3333, 0.5, 0.1252], ["N", 0.5, 0.8333, 0.1252], ["N", 0.5, 0.3333, 0.1252], ["N", 0.6667, 0.6667, 0.1252], ["N", 0.8333, 1.0, 0.1252], ["N", 0.6667, 0.1667, 0.1252], ["N", 0.8333, 0.5, 0.1252], ["N", 0.0, 0.8333, 0.1252], ["N", 1.0, 0.3333, 0.1252], ["Ga", 0.1667, 0.6667, 0.1671], ["Ga", 0.3333, 1.0, 0.1671], ["Ga", 0.1667, 0.1667, 0.1671], ["Ga", 0.3333, 0.5, 0.1671], ["Ga", 0.5, 0.8333, 0.1671], ["Ga", 0.5, 0.3333, 0.1671], ["Ga", 0.6667, 0.6667, 0.1671], ["Ga", 0.8333, 1.0, 0.1671], ["Ga", 0.6667, 0.1667, 0.1671], ["Ga", 0.8333, 0.5, 0.1671], ["Ga", 0.0, 0.8333, 0.1671], ["Ga", 1.0, 0.3333, 0.1671], ["N", 0.0, 0.5, 0.1809], ["N", 0.1667, 0.8333, 0.1809], ["N", 0.0, 0.0, 0.1809], ["N", 0.1667, 0.3333, 0.1809], ["N", 0.3333, 0.6667, 0.1809], ["N", 0.3333, 0.1667, 0.1809], ["N", 0.5, 0.5, 0.1809], ["N", 0.6667, 0.8333, 0.1809], ["N", 0.5, 0.0, 0.1809], ["N", 0.6667, 0.3333, 0.1809], ["N", 0.8333, 0.6667, 0.1809], ["N", 0.8333, 0.1667, 0.1809], ["Ga", 0.0, 0.5, 0.2229], ["Ga", 0.1667, 0.8333, 0.2229], ["Ga", 0.0, 0.0, 0.2229], ["Ga", 0.1667, 0.3333, 0.2229], ["Ga", 0.3333, 0.6667, 0.2229], ["Ga", 0.3333, 0.1667, 0.2229], ["Ga", 0.5, 0.5, 0.2229], ["Ga", 0.6667, 0.8333, 0.2229], ["Ga", 0.5, 0.0, 0.2229], ["Ga", 0.6667, 0.3333, 0.2229], ["Ga", 0.8333, 0.6667, 0.2229], ["Ga", 0.8333, 0.1667, 0.2229], ["N", 0.1667, 0.6667, 0.2366], ["N", 0.3333, 1.0, 0.2366], ["N", 0.1667, 0.1667, 0.2366], ["N", 0.3333, 0.5, 0.2366], ["N", 0.5, 0.8333, 0.2366], ["N", 0.5, 0.3333, 0.2366], ["N", 0.6667, 0.6667, 0.2366], ["N", 0.8333, 1.0, 0.2366], ["N", 0.6667, 0.1667, 0.2366], ["N", 0.8333, 0.5, 0.2366], ["N", 0.0, 0.8333, 0.2366], ["N", 1.0, 0.3333, 0.2366], ["H", 0.3333, 1.0, 0.2585], ["H", 0.1667, 0.1667, 0.2585], ["H", 0.3333, 0.5, 0.2585], ["H", 0.5, 0.8333, 0.2585], ["H", 0.6667, 0.6667, 0.2585], ["H", 0.6667, 0.1667, 0.2585], ["H", 0.8333, 0.5, 0.2585], ["H", 0.0, 0.8333, 0.2585], ["H", 1.0, 0.3333, 0.2585], ["O", 0.1056, 0.4002, 0.7392], ["O", 0.7257, 0.4217, 0.7817], ["O", 0.4906, 0.693, 0.825], ["N", 0.4299, 0.5866, 0.6382], ["N", 0.8609, 0.1576, 0.75], ["O", 0.2574, 0.72, 0.816], ["Si", 0.9192, 0.1825, 0.786], ["Si", 0.7259, 0.557, 0.7959], ["O", 0.2706, 0.8956, 0.9058], ["Si", 0.5966, 0.8271, 0.7694], ["O", 0.7207, 0.8688, 0.7935], ["N", 0.3093, 0.1413, 0.8737], ["N", 0.656, 0.8937, 0.7374], ["N", 0.6127, 0.1242, 0.7197], ["O", 0.1302, 0.3307, 0.9608], ["Si", 0.7196, 0.7847, 0.8867], ["O", 0.1141, 0.8773, 0.7326], ["O", 0.0881, 0.2559, 0.785], ["O", 0.7223, 0.8544, 0.8548], ["O", 0.7632, 0.1368, 0.8701], ["Si", 0.8456, 0.5988, 0.8978], ["N", 0.0186, 0.108, 0.8642], ["Si", 0.9111, 0.1816, 0.854], ["Mg", 0.6886, 0.3424, 0.717], ["O", 0.8269, 0.1565, 0.641], ["O", 0.2337, 0.2914, 0.6561], ["Si", 0.6753, 0.992, 0.9492], ["O", 0.5912, 0.4443, 0.7361], ["N", 0.0522, 0.5286, 0.9584], ["O", 0.5091, 0.6579, 0.7687], ["O", 0.1479, 0.668, 0.6923], ["N", 0.7837, 0.0093, 0.6932], ["O", 0.0205, 0.3479, 0.8591], ["O", 0.2622, 0.5911, 0.859], ["O", 0.7508, 0.4869, 0.6874], ["O", 0.2574, 0.355, 0.8644], ["Si", 0.9435, 0.3381, 0.7454], ["O", 0.4025, 0.9979, 0.8155], ["N", 0.5443, 0.1526, 0.9058], ["Si", 0.4773, 0.2465, 0.8883], ["Mg", 0.327, 0.7509, 0.893], ["N", 0.6787, 0.8645, 0.642], ["Si", 0.2683, 0.4546, 0.6538], ["N", 0.5403, 0.5347, 0.9572], ["O", 0.0273, 0.1663, 0.9171], ["O", 0.5819, 0.3465, 0.863], ["Si", 0.2515, 0.4764, 0.722], ["O", 0.4644, 0.3378, 0.9145], ["Si", 0.9889, 0.0326, 0.8964], ["O", 0.4875, 0.026, 0.6411], ["O", 0.14, 0.0657, 0.691], ["Si", 0.7125, 0.8392, 0.7081], ["O", 0.154, 0.4456, 0.6307], ["Si", 0.2509, 0.86, 0.8212], ["N", 0.6467, 0.8329, 0.9599], ["Si", 0.201, 0.1931, 0.855], ["N", 0.1038, 0.0338, 0.771], ["Si", 0.807, 0.0189, 0.6567], ["N", 0.1426, 0.8628, 0.796], ["Si", 0.7397, 0.4288, 0.8498], ["O", 0.7219, 0.5172, 0.9195], ["O", 0.5595, 0.5044, 0.8025], ["O", 0.8536, 0.4916, 0.8753], ["Si", 0.0819, 0.9721, 0.8071], ["O", 0.0356, 0.8053, 0.6782], ["O", 0.9795, 0.0417, 0.6458], ["O", 0.5004, 0.8852, 0.7819], ["O", 0.9936, 0.6735, 0.915], ["O", 0.3583, 0.1121, 0.957], ["Mg", 0.6872, 0.5958, 0.7076], ["O", 0.7761, 0.559, 0.829], ["Si", 0.7239, 0.0604, 0.7243], ["Si", 0.0127, 0.656, 0.9494], ["O", 0.577, 0.7043, 0.9077], ["O", 0.1427, 0.8077, 0.9615], ["O", 0.8479, 0.1256, 0.9615], ["Si", 0.1738, 0.4367, 0.8756], ["Si", 0.0114, 0.1673, 0.9508], ["O", 0.8234, 0.7929, 0.7186], ["Si", 0.2967, 0.6722, 0.6949], ["N", 0.6178, 0.3173, 0.9585], ["O", 0.2983, 0.4966, 0.8052], ["Si", 0.4286, 0.3355, 0.7391], ["N", 0.3265, 0.9649, 0.6937], ["Si", 0.4704, 0.5795, 0.7992], ["O", 0.2286, 0.0735, 0.6368], ["Si", 0.7507, 0.3071, 0.7962], ["Si", 0.4792, 0.0171, 0.7845], ["Si", 0.1996, 0.9472, 0.7628], ["O", 0.7043, 0.3483, 0.6396], ["O", 0.7613, 0.6163, 0.6388], ["O", 0.6876, 0.0184, 0.916], ["Si", 0.441, 0.0687, 0.721], ["O", 0.7975, 0.6955, 0.8805], ["Si", 0.7991, 0.9235, 0.824], ["Si", 0.5391, 0.7343, 0.6611], ["N", 0.3717, 0.0088, 0.7567], ["Mg", 0.1905, 0.9664, 0.938], ["O", 0.8714, 0.4098, 0.731], ["O", 0.6307, 0.1565, 0.7858], ["O", 0.0896, 0.9629, 0.9006], ["Mg", 0.9212, 0.8386, 0.7526], ["N", 0.1909, 0.5031, 0.908], ["O", 0.3329, 0.3937, 0.7264], ["O", 0.4127, 0.2031, 0.7207], ["Si", 0.1548, 0.9283, 0.6982], ["O", 0.4934, 0.9107, 0.8761], ["N", 0.2206, 0.8031, 0.6417], ["Si", 0.224, 0.9652, 0.8815], ["O", 0.7601, 0.3172, 0.8306], ["N", 0.5557, 0.034, 0.9609], ["N", 0.3535, 0.6343, 0.9551], ["Si", 0.5865, 0.4306, 0.9388], ["Si", 0.6144, 0.0523, 0.8894], ["O", 0.8157, 0.6908, 0.7778], ["O", 0.3194, 0.6455, 0.7288], ["O", 0.3528, 0.2857, 0.7713], ["Si", 0.7862, 0.4993, 0.6541], ["Si", 0.0869, 0.7028, 0.6639], ["O", 0.9619, 0.5645, 0.6475], ["Si", 0.3725, 0.9088, 0.6614], ["O", 0.8762, 0.6436, 0.9644], ["N", 0.5945, 0.6951, 0.6909], ["N", 0.2481, 0.5021, 0.6863], ["Si", 0.1855, 0.5088, 0.9432], ["O", 0.9318, 0.8961, 0.822], ["O", 0.0426, 0.0474, 0.9628], ["N", 0.8608, 0.1048, 0.8194], ["O", 0.1864, 0.8715, 0.8521], ["Si", 0.3215, 0.6265, 0.8267], ["Si", 0.5209, 0.1525, 0.9442], ["O", 0.9096, 0.3351, 0.7856], ["N", 0.424, 0.793, 0.6737], ["Si", 0.5277, 0.6742, 0.9436], ["Si", 0.1465, 0.1212, 0.6582], ["O", 0.8368, 0.9129, 0.9057], ["Si", 0.1989, 0.2016, 0.7854], ["N", 0.1955, 0.1407, 0.82]]}, "definitions": "The barrier for holes is the channel's valence edge less the insulator's, and that for electrons is the insulator's conduction edge less the channel's. By our own rule, the glass's valence edge passes over one filled level for every 20 anions, which in oxides usually puts it 0.2 to 0.7 eV under the highest, and with nitrogen can put it further. Its conduction edge passes over up to as many empty levels that are spread over fewer than ten atoms.", "run_times": ["r²SCAN and HSE06 on the channel's crystal (4 atoms): 11 s on 16 vCPUs (Intel Xeon).", "melt, quench and vibrations of the glass with PET-MAD, 6 runs (127 atoms): 2,541 to 2,855 s each on 4 vCPUs (AMD EPYC).", "r²SCAN relaxation of the glass in the DFT code, 6 runs (127 atoms): 111 to 355 s each on 16 vCPUs (AMD EPYC, Intel Xeon).", "levels of the glass in the DFT code, once with HSE06 and twice with dielectric-dependent PBE0, 6 runs (127 atoms): 191 to 591 s each on 16 vCPUs (AMD EPYC, Intel Xeon).", "melt and quench of the insulator on the channel with PET-MAD, 10 runs (306 atoms): 880 to 1,679 s each on 16 vCPUs (AMD EPYC, Intel Xeon).", "r²SCAN relaxation of the stack in the DFT code, 10 runs (396 atoms): 346 to 1,397 s each on 16 vCPUs (AMD EPYC, Intel Xeon)."]}